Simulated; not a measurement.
{"material": "amorphous Si₇₈B₂₂ oxynitride with 36% N", "nominal_atomic_percent": {"B": 8.46, "N": 22.16, "O": 39.4, "Si": 29.98}, "how_its_cells_were_made": "The learned potential PET-MAD-S 1.6 cooled 6 melts of about 102 atoms (starting temperature 3900 to 4400 K) at 110 to 120 K/ps, with its pressure corrected to DFT's, to 45% of their starting temperature, and then to 300 K in a few ps. VASP, in r²SCAN+rVV10 without spin, then relaxed each glass's atoms and volume at 0 K. Springs kept the hot anions from pairing. So fast a quench leaves more disorder than a real glass has, and the composition may really crystallise or unmix.", "caution": "Some of these results are doubtful; see the notes after them.", "cell": "Number 2 of 6. One cell's values scatter about the glass's.", "atoms_in_the_cell": {"B": 9, "N": 23, "O": 41, "Si": 31}, "structure": {"method": "A learned potential's quench, last relaxed in r²SCAN+rVV10 by our DFT code.", "cubic_cell_side_angstrom": 11.045, "positions_angstrom": {"B": [[0.28, 3.61, 6.96], [5.68, 9.36, 8.17], [5.43, 10.83, 6.13], [10.21, 8.1, 6.06], [10.81, 3.49, 2.47], [5.24, 10.55, 2.3], [2.73, 10.26, 10.26], [6.49, 7.16, 8.89], [10.0, 6.76, 4.6]], "N": [[3.78, 5.9, 1.66], [3.31, 9.14, 10.32], [1.32, 3.78, 6.1], [7.87, 4.23, 3.23], [2.57, 4.99, 4.03], [10.41, 3.26, 7.77], [2.35, 10.27, 7.15], [9.15, 7.11, 5.89], [10.73, 8.1, 4.73], [1.92, 1.22, 5.21], [3.89, 6.22, 9.82], [3.97, 3.09, 5.72], [8.47, 3.96, 9.42], [9.54, 6.58, 3.01], [9.78, 2.57, 1.98], [5.38, 8.07, 8.79], [6.74, 6.58, 2.07], [7.06, 6.64, 10.23], [10.94, 8.85, 7.15], [2.08, 0.42, 9.94], [1.46, 7.37, 3.02], [1.68, 9.99, 4.43], [8.68, 0.02, 2.0]], "O": [[3.94, 0.11, 2.28], [2.13, 7.85, 5.79], [2.45, 1.91, 7.74], [10.36, 8.94, 2.07], [4.19, 7.33, 3.5], [5.61, 9.64, 3.22], [10.41, 0.07, 5.75], [6.57, 7.93, 5.29], [7.2, 6.82, 7.77], [2.06, 1.82, 1.15], [10.66, 5.03, 10.03], [6.0, 3.52, 7.63], [7.26, 2.2, 1.22], [5.28, 4.62, 3.88], [0.21, 0.4, 8.2], [11.02, 0.67, 3.27], [6.67, 10.59, 5.4], [0.18, 6.85, 0.73], [7.99, 8.68, 0.91], [7.16, 5.42, 5.53], [10.89, 5.62, 4.87], [0.13, 2.54, 10.24], [1.93, 4.79, 0.13], [0.02, 4.56, 1.7], [6.22, 3.97, 10.17], [8.11, 9.07, 3.61], [8.07, 0.26, 10.54], [5.46, 1.04, 6.86], [7.35, 1.66, 8.64], [11.0, 0.44, 0.7], [0.39, 3.35, 3.66], [6.02, 10.99, 1.27], [6.53, 10.16, 8.9], [4.31, 10.88, 5.17], [8.88, 10.62, 7.96], [6.6, 2.81, 5.2], [5.3, 8.1, 0.93], [8.28, 4.78, 0.93], [3.73, 2.72, 3.01], [5.14, 9.72, 7.02], [2.44, 7.8, 8.31]], "Si": [[6.83, 7.6, 0.62], [6.73, 9.31, 4.43], [1.83, 0.47, 8.2], [7.73, 0.14, 8.95], [3.27, 5.66, 0.1], [2.45, 2.49, 6.22], [7.52, 4.98, 10.43], [0.98, 4.57, 4.61], [10.12, 0.89, 1.99], [5.51, 2.55, 6.39], [1.0, 1.35, 10.93], [0.42, 5.31, 0.33], [8.26, 3.27, 1.87], [10.17, 3.63, 9.35], [2.78, 10.75, 5.52], [5.06, 6.99, 2.15], [8.79, 9.36, 2.18], [10.9, 7.4, 2.25], [2.86, 6.38, 3.07], [6.76, 4.26, 4.52], [3.89, 3.88, 4.2], [3.75, 7.8, 9.34], [6.99, 3.19, 8.88], [0.58, 0.26, 4.68], [7.47, 0.57, 0.95], [3.18, 1.49, 2.22], [10.34, 10.48, 7.27], [7.51, 6.88, 6.16], [1.31, 8.34, 4.46], [1.69, 8.64, 7.18], [8.16, 5.77, 2.5]]}}, "density": {"method": "The volume that VASP's r²SCAN+rVV10 gave after the learned potential's quench.", "known_error": "It was 4% from the measured density (root mean square) in 45 oxide glasses and dense films.", "g_per_cm3": 2.4}, "thermal_conductivity": {"method": "Calculated by the harmonic theory of Allen and Feldman, in r²SCAN+rVV10 without spin, by our plane-wave PAW DFT code. That relaxed the cell's atoms again at its volume, to 0.003 eV/Å, and found its force constants by perturbation theory, at 500 eV and Γ. They were interpolated to 4×4×4 wavevectors, with the long-ranged forces of the Born charges. A mode's diffusivity sums its couplings to the others by the heat flux, and we gave that sum's delta function a Gaussian's standard deviation of 1.7 meV, which is four spacings of the lower half of the modes. The modes have Bose–Einstein statistics, and the structure is frozen at every temperature. Anharmonicity, the long free paths of sound waves, any electrons' heat and a film's interfaces are left out.", "known_error": "It usually reads low, and it failed its check on films. For about 55 bulk oxide glasses at room temperature, it gave a median 0.8 of the measured value, and 0.65 to 1.1 for eight in ten. About a quarter of those were measured as diffusivities, which we multiplied by our own heat capacities. For 19 oxide and nitride films the median was 0.8 too, but that range was 0.5 to 1.6, and it predicted the changes between one laboratory's films no better than assuming none. In–Zn and In–Ga–Zn oxides read 0.45 to 0.75, and no oxide of Hf or Zr could be checked. Other temperatures are nearly unchecked, and the cold values can be much lower still, as Si₃N₄'s was at 100 K.", "at_300_k_w_per_m_k": 0.955, "along_x_y_and_z_at_300_k_w_per_m_k": [1.0, 0.936, 0.924], "by_temperature_w_per_m_k": {"100 K": 0.412, "150 K": 0.611, "200 K": 0.759, "250 K": 0.87, "300 K": 0.955, "400 K": 1.07, "500 K": 1.14, "600 K": 1.19}}, "dielectric_response": {"method": "Perturbation theory in r²SCAN+rVV10 by our DFT code, on a shifted 2×2×2 mesh, with the ions' part from the harmonic modes at Γ. One soft mode can dominate that part in a cell.", "known_error": "These weren't themselves checked against measurements. In 356 oxide cells both constants were a median 2% above those of a method in VASP, whose static constant erred by about 25% against measured oxides. That one was 1.6 to 1.8 times too high for five of nine films with much La or Zr, and only 0.4 to 0.6 of the four highest measured constants, those of Nb₂O₅, SrTa₂O₆, LaLuO₃ and a bismuth borate.", "electronic_dielectric_constant": 2.72, "static_dielectric_constant": 5.04, "mean_born_charges_e": {"B": 2.06, "N": -2.03, "O": -1.73, "Si": 3.2}}, "notes_on_the_results": {"caution": ["In this cell, as last relaxed in r²SCAN+rVV10 by our DFT code, boron has only two neighbours within 2 Å at 2 of 9 sites. The learned potential's fast quench often leaves such atoms, which a real glass needn't have. In r²SCAN+rVV10, cells with them typically have a harmonic mode at 1,800 to 2,100 cm⁻¹, which cells without them lack."]}, "run_times": ["r²SCAN+rVV10 relaxation, perturbation theory with a field and Allen–Feldman sums in our DFT code (104 atoms): 413 s on 16 vCPUs (AMD EPYC)."]}